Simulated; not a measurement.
{"formula": "Na2Pb2InBr7", "space_group": "Imm2", "property": "refractive index and optical absorption", "method": {"name": "r²SCAN with spin–orbit coupling, by independent particles, with the shift that would give HSE06's gap without the coupling, and without excitons, local fields or phonons", "program": "dft", "known_error": "In our tests it missed 15 measured gaps of compounds of Tl, Pb or Bi by 0.4 eV on average, mostly too low, and eight refractive indices were 4% too high."}, "notes": ["Each transition is smeared by 0.1 eV, which limits how well an onset is placed.", "In our tests on five halides of Tl or Pb, HSE06's gap with the coupling was 0.4 to 1.0 eV narrower than the measured one.", "The remaining notes are on the crystal's structure and ground state.", "Without spin–orbit coupling, the gap in r²SCAN+rVV10 of a halide of Tl or Pb is typically about 10% too narrow.", "With spin–orbit coupling a gap in r²SCAN+rVV10 is usually too narrow, so it needn't be nearer the real one than the gap without."], "caution": "Some of these results are doubtful; see the notes after them.", "values": {"refractive_index_at_long_wavelengths": 2.18, "electronic_permittivity": 4.74, "refractive_index_at_589_nm": 2.36, "refractive_index_at_589_nm_by_polarisation": {"along a": 2.37, "along b": 2.24, "along c": 2.45}, "birefringence_at_long_wavelengths": 0.138, "birefringence_at_589_nm": 0.21, "abbe_number": null, "onset_of_direct_absorption_at_1_per_μm_eV": 1.73, "onset_above_band_gap_eV": 0.0, "onset_of_direct_absorption_at_10_per_μm_eV": 2.85, "direct_absorption_at_589_nm_per_μm": 2.3, "efficiency_of_an_ideal_solar_cell_0.5_μm_thick_by_direct_absorption_percent": 27.4}, "structure": {"cell": {"a": 5.961, "b": 23.471, "c": 5.935}, "sites": [["Na", "4d", 0, 0.2479, 0], ["Pb", "4d", 0, 0.3751, 0.4898], ["In", "2a", 0, 0, 0.312], ["Br", "2b", 0, 0.5, 0.5661], ["Br", "4d", 0, 0.1167, 0.0061], ["Br", "4d", 0, 0.2475, 0.4999], ["Br", "4d", 0, 0.3732, 0.9922]], "relaxed_in": "r²SCAN+rVV10", "starting_structure": "a calculated one from the Alexandria database"}, "ground_state": {"method": "r²SCAN+rVV10", "program": "dft", "energy_above_hull_meV_per_atom": 73, "magnetic_order": "none"}, "notes_on_the_results": {"notes": ["Every transition is moved up by 0.27 eV, which without the coupling would make the least direct gap 2.68 eV, as in HSE06. The coupling narrows r²SCAN's least direct gap by 0.95 eV, to 1.46 eV, which the shift makes 1.73 eV. It narrows r²SCAN's band gap by 0.95 eV, and the same change turns the 2.67 eV in HSE06 into 1.72 eV.", "The absorption at 589 nm is rough: near that height above the edge, a sum on this k-mesh without the coupling is up to 30% off the converged absorption. The absorption that is given below without the coupling is the converged one.", "Some polarisation reaches 1 per μm at 1.73 eV, and at 2.22 eV all of them do, a spread of 0.49 eV. By axis, it is first reached at 1.73 eV along a, 2.22 eV along b and 1.73 eV along c.", "Up to 9 eV, the mean ε₂, smoothed by 0.1 eV, has a peak of 5.3 at 5.5 eV.", "Light of 589 nm lies above the direct gap, so the index there is the real part of a complex one, which we haven't tested and which can change fast with the wavelength. The mean index rises by 0.0034 from 656 to 486 nm, for an Abbe number of 404.4, which doesn't count, since the crystal absorbs at or near those wavelengths.", "Sunlight (AM1.5G) offers 21.8 mA/cm² above the band gap of 1.72 eV, of which a film 500 nm thick on a mirror, with no reflection at its front, absorbs 20.9. With only the radiative loss of a perfect absorber with that gap, a film's efficiency would be 27.4%.", "Without the coupling, by the same functional and shift, absorption would reach 1 per μm at 2.69 eV, which is 0.02 eV above its band gap of 2.67 eV; the spread between polarisations would be 0.60 eV; the index at 589 nm would be 2.25; a film's efficiency would be 8.7%."]}, "run_times": {"this_property": ["r²SCAN single point, 2 runs (12 atoms): 15 s (25 k-points) and 33 s (100 k-points) on 4 vCPUs (Intel Xeon).", "r²SCAN single point with band energies (12 atoms, 25 k-points, bands at 60 k-points): 17 s on 16 vCPUs (Intel Xeon).", "r²SCAN single point with band energies, 2 runs (12 atoms, 25 k-points): 39 s (bands at 28 k-points) and 42 s (bands at 30 k-points) on 4 vCPUs (Intel Xeon).", "HSE06 single point with band energies (12 atoms, 25 k-points, bands at 2 k-points): 36 s on 16 vCPUs (Intel Xeon).", "r²SCAN+SOC single point with band energies (12 atoms, 25 k-points, with a search for the band edges over many further k-points): 62 s on 16 vCPUs (Intel Xeon).", "r²SCAN+SOC single point with independent-particle optics (12 atoms, 64 k-points, 1,728-point k-mesh for the optics, 250 bands): 14 min on 16 vCPUs (Intel Xeon).", "r²SCAN single point with independent-particle optics (12 atoms, 64 k-points, 1,728-point k-mesh for the optics, 125 bands): 2.9 min on 16 vCPUs (Intel Xeon).", "r²SCAN single point with independent-particle optics (12 atoms, 48 k-points, 24-point k-mesh for the optics, 125 bands, k·p interpolation between the k-points): 2.5 min on 4 vCPUs (Intel Xeon).", "Together these used 5.4 vCPU-hours."]}}